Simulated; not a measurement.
{"film": "amorphous Ga₂O₃", "defect": "an oxygen vacancy", "method": "Plane-wave PAW DFT in VASP 6.6.1, with the potentials In_d, Ga_d_GW, Zn, O and H, at 450 eV, in a periodic amorphous cell of about 72 metal atoms, made self-consistent at the one k-point (¼, ¼, ¼). Each run begins with a rough one in PBEsol, which in a charged cell gives a BRMIX warning, as it starts from neutral atoms. Every run is a single point at a structure that r²SCAN relaxed in our DFT code, in a cell that a learned potential had quenched. A defect's structure is a minimum from a search about one site. It needn't be the lowest there, nor its charge the stable one. The cell has one defect for about 100 O, and a uniform background cancels any charge. Its O are matched to the perfect film's by the least movement, which also names any vacant site, and a distance from the defect is from the nearest of that site and its H. r²SCAN and LAK are meta-GGAs, and HSE06 is a screened hybrid. A shift is a core electron's binding energy, as XPS sees it, less its element's mean in the perfect cell. An initial-state shift has no hole, and is that of the depth of r²SCAN's 1s level, for the metals too. A shift with the hole comes from the cost in total energy of taking an electron from one atom's O 1s, In 3d, Ga 2p or Zn 2p shell and out of the cell, while the valence electrons relax, without spin, and the atoms and the other core electrons are held. That cost less the 1s level's depth is set against its mean over eight O, or two atoms of that metal, drawn at random from the perfect cell, and the difference is added to the initial-state shift. A defect's cell is aligned with the perfect one on the levels of the half of the atoms that lie furthest from the defect. The atoms described are any hydroxyl's O, the nearest metal to any H on metal and, where electrons are trapped, the nearby metal or pair of metals whose spheres gain most s electrons in r²SCAN. Beside an H, those must also match the metals that hold the electrons in our DFT code. If that leaves no O or no metal, the most changed one is added, which is that within 4 Å whose 1s level the defect moves most, up or down. In, Ga and Zn count as bonded to O within 2.65, 2.35 and 2.5 Å, and to H within 2.45, 2.2 and 2.25, and H to O within 1.3.", "film's_making": "The film is modelled by 8 cubic, periodic and stoichiometric cells of 180 atoms, with no surface and no hydrogen of their own. A learned potential cooled each from a melt, at 10 K/ps from 1,900 to 700 K, at no pressure. r²SCAN relaxed the cells to zero pressure, though a cube keeps a shear stress of about 1 GPa, and aged them: it put a vacancy (neutral, and +2) or a proton at each O, or a hydride beside each metal atom, relaxed, undid that and relaxed again, and kept any form that was over 0.04 eV lower with no O–O or metal–metal bond. A wider search can still find lower ones. A sputtered or ALD film isn't made so, and its structure may differ.", "known_errors": "An initial-state shift can have the wrong sign beside a defect: in our first 450 or so defects, r²SCAN's hole added 0.4 to 1.0 eV at a hydroxyl, and took 0.3 to 1.0 eV from a metal with trapped electrons, 0.2 ± 0.1 from a hydride's metal and 0.1 ± 0.2 from an O beside a vacancy. Beside a charged defect that was alone, with no free carriers, the shifts would be roughly 0.2 eV higher for each positive charge and lower for each negative one, which can be 100% of them, and that isn't added. The few drawn atoms leave the zero of the shifts with a hole unsure by about 0.04 eV, or 8% of a shift of 0.5 eV. In five defects' cells, a cutoff of 600 eV or four k-points moved r²SCAN's shifts by at most 0.01 eV, or 2% of their mean size. Between gases, such shifts were within about 5% of those of PySCF with all electrons, though each metal had only two or three gases. No larger cell was tried, and no second code has repeated a film.", "lab_check": "Against hydroxyls' measured O 1s shifts in eight crystalline hydroxides and oxyhydroxides, r²SCAN's were 14% (0.16 eV) off on average, mostly too small, which passes our bar of 25%. LAK's and HSE06's were 12% off. In amorphous InGaZnO₄, ZnGa₂O₄ and ZnAl₂O₄, seven separations of O 1s from a metal's line, less the same in that metal's own oxide, were 92% (0.23 eV) off in r²SCAN, which misses that bar, though the sources themselves scatter by 0.1 to 0.3 eV. The shifts of metal–metal bonds in GaSe and InSe had the right sign and were 33% too small, but are too few for a test. No shift at a vacancy or a hydride was checked.", "series": "XPS shifts: oxygen vacancies in amorphous Ga₂O₃", "cell": {"name": "cell 7, site 166", "atoms_with_no_defect": "Ga72 O108", "side_Å": 12.8, "film's_density_g/cm³": 5.26}, "charge": "+2", "metals_about_the_vacant_site_in_the_perfect_film": "Ga3", "atoms_within_4_Å_of_the_defect_or_described_below,_by_their_numbers_in_this_cell,_xyz_in_Å": "the vacant site: 0.00 0.00 0.00; O 165: 0.23 -0.99 2.05; Ga 42: 1.34 -1.78 0.78; O 150: -2.08 -1.38 0.42; O 88: 0.86 -2.19 -0.98; Ga 2: 2.13 1.25 0.63; Ga 64: -1.61 -0.64 2.02; O 126: 1.80 1.65 -1.04; O 122: 2.71 -0.49 0.79; O 76: -0.77 0.41 -2.92; Ga 31: -2.36 -0.31 -1.94; O 167: -1.96 1.21 2.06; O 170: 1.32 2.37 1.78; O 146: -2.97 1.11 -1.00; O 138: -1.38 3.12 0.06; O 154: -1.54 -1.97 -2.45; Ga 14: -3.14 1.78 0.71; Ga 41: -0.04 3.52 1.16; Ga 16: -0.56 -3.43 -1.35; Ga 70: 2.33 -2.08 -2.25; Ga 34: 3.05 1.10 -2.24; Ga 49: -0.39 -1.21 -3.78; O 158: 3.48 -0.65 -1.86", "about_this_form": ["The film doesn't go back once this defect is undone, so its changes include a lasting rearrangement."], "atoms": [{"line": "O 1s of atom 126", "is": "the most changed O within 4 Å", "neighbours_(and_how_many_O_each_metal_has)": "Ga at 1.75 Å (3 O), Ga at 1.81 Å (4 O)", "from_the_defect_Å": 2.66, "in_the_perfect_film": "Ga at 1.84 Å (4 O), Ga at 1.89 Å (4 O), Ga at 1.93 Å (4 O)", "moved_from_there_Å": 0.5, "initial-state_shift_in_r²SCAN_eV": -0.54, "of_which_the_change_from_the_perfect_film_eV": -0.87, "shift_with_the_hole_eV": {"r²SCAN": -0.61, "LAK": -0.6, "HSE06": -0.63}}, {"line": "Ga 2p of atom 34", "is": "the most changed metal within 4 Å", "neighbours": "O at 1.81, 1.84, 1.85 and 1.87 Å; nearest metal Ga at 3.02 Å", "from_the_defect_Å": 3.94, "in_the_perfect_film": "O at 1.80, 1.83, 1.89 and 1.89 Å; nearest metal Ga at 2.84 Å", "moved_from_there_Å": 0.34, "initial-state_shift_in_r²SCAN_eV": -0.39, "of_which_the_change_from_the_perfect_film_eV": -0.78, "shift_with_the_hole_eV": {"r²SCAN": -0.35, "LAK": -0.38, "HSE06": -0.36}}], "other_atoms_within_4_Å": {"columns": "the atom (and its neighbours), its distance from the defect in Å, its initial-state shift in r²SCAN, and the change in that from the perfect film, in eV", "rows": ["O 165 (Ga3) 2.29 0.82 0.69", "Ga 42 (4 O, was 5 O) 2.36 0.64 0.52", "O 150 (Ga2, was Ga3) 2.53 -0.10 -0.12", "O 88 (Ga3) 2.55 0.74 0.61", "Ga 2 (3 O, was 4 O) 2.56 0.82 0.65", "Ga 64 (4 O) 2.66 -0.02 0.13", "O 122 (Ga3) 2.86 0.98 0.62", "O 76 (Ga3) 3.05 0.12 0.17", "Ga 31 (5 O) 3.07 0.33 0.35", "O 167 (Ga3) 3.09 0.58 0.11", "O 170 (Ga3) 3.24 0.75 0.33", "O 146 (Ga3) 3.32 -0.36 -0.15", "O 138 (Ga3) 3.41 -0.46 -0.27", "O 154 (Ga4) 3.50 0.71 0.32", "Ga 14 (5 O) 3.68 -0.11 -0.18", "Ga 41 (4 O) 3.71 0.18 0.11", "Ga 16 (5 O) 3.73 0.45 0.28", "Ga 70 (5 O) 3.85 0.28 0.17", "Ga 49 (4 O, was 5 O) 3.98 0.30 0.12", "O 158 (Ga3) 3.99 0.07 -0.13"]}, "initial-state_shifts_in_r²SCAN_of_the_cell's_107_O": {"mean_change_from_the_perfect_film_of_the_12_within_4_Å_eV": 0.11, "greatest_eV": {"here": 0.98, "at_the_same_sites_in_the_perfect_film": 0.9}, "number_over_+0.8_eV": {"here": 4, "at_the_same_sites_in_the_perfect_film": 2}}, "rough_addition_to_the_shifts_beside_the_defect_if_it_were_alone,_with_no_background_or_free_carriers,_as_a_point_charge_in_the_film's_calculated_static_permittivity_eV": 0.47, "mean_seconds_for_one_hole_on_16_vCPUs,_with_the_last_two_starting_from_r²SCAN's_orbitals": {"the start in PBEsol": 236, "r²SCAN": 293, "LAK": 280, "HSE06": 2364}, "run_times": ["r²SCAN ground state, with core levels and field gradients, in VASP, 2 runs (179 to 180 atoms): 709 to 1,113 s each on 16 vCPUs (AMD EPYC).", "single points with a core hole in r²SCAN, then LAK, then HSE06, in VASP, 2 runs (179 atoms): 2,898 to 3,451 s each on 16 vCPUs (AMD EPYC, Intel Xeon).", "LAK ground state, with core levels and field gradients, in VASP (179 atoms): 604 s on 16 vCPUs (Intel Xeon).", "HSE06 ground state, with core levels and field gradients, in VASP (179 atoms): 2,792 s on 16 vCPUs (Intel Xeon)."]}